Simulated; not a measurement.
{"formula": "C16H30NiO6", "space_group": "P-1", "property": "effective masses", "method": {"name": "r²SCAN+rVV10 without spin–orbit coupling or phonons, as the bare bands' conductivity masses, averaged over each edge's carriers at 300 K", "program": "The DFT code and BoltzTraP2 26.3.1"}, "notes": ["A carrier's mass is the harmonic mean over directions.", "The distance to the next band is the least at one k-point, among the states within 0.1 eV of the edge.", "A density-of-states mass is that of one band with both spins which would hold as many carriers.", "The moments are held in their order, which a real crystal may have lost at 300 K. Another order, even of nearly the same energy, can halve or double a heavy mass.", "Values are capped at 50 mₑ. A heavier mass is only rough, and the interpolation's noise can make it far too light.", "Coordinates of k are in the reciprocal axes of the conventional cell.", "The remaining notes are on the crystal's structure and ground state.", "Without a U, the gap in r²SCAN+rVV10 of a compound with moments on an open d shell can be several times too narrow.", "r²SCAN+rVV10 can choose the wrong magnetic order, or give one to a crystal that really has none."], "caution": "Some of these results are doubtful; see the notes after them.", "values": {"electron_mass_mₑ": 18, "electron_masses_by_direction_mₑ": {"at 21° from [1−10]": 10, "at 30° from [11−1]": 19, "at 20° from [111]": "over 50"}, "electron_density_of_states_mass_mₑ": 8.0, "effective_density_of_conduction_states_at_300_K_per_cm3": 5.7e+20, "conduction_bottom_at": "zone-boundary point k = (0, 0.5, 0)", "distance_to_the_next_conduction_band_of_its_spin_eV": 0.02, "distance_to_the_conduction_bottom_of_the_other_spin_eV": 0.02, "hole_mass_mₑ": "over 50", "hole_masses_by_direction_mₑ": {"at 18° from b": 34, "at 20° from the normal to the bc plane": "over 50", "at 8° from c": "over 50"}, "hole_density_of_states_mass_mₑ": 12, "effective_density_of_valence_states_at_300_K_per_cm3": 1.1e+21, "valence_top_at": "zone-boundary point k = (0.5, −0.5, 0)", "distance_to_the_next_valence_band_of_its_spin_eV": 0.48, "distance_to_the_valence_top_of_the_other_spin_eV": 0.16}, "structure": {"cell": {"a": 5.14, "b": 9.094, "c": 9.364, "alpha": 94.22, "beta": 99.6, "gamma": 98.37}, "sites": [["Ni", "1a", 0, 0, 0], ["H", "2i", 0.0124, 0.461, 0.3721], ["H", "2i", 0.0415, 0.1073, 0.582], ["H", "2i", 0.0891, 0.3027, 0.6295], ["H", "2i", 0.0678, 0.4625, 0.8652], ["H", "2i", 0.1235, 0.8189, 0.2842], ["H", "2i", 0.3033, 0.4023, 0.4567], ["H", "2i", 0.3047, 0.5727, 1.0076], ["H", "2i", 0.317, 0.2694, 0.8796], ["H", "2i", 0.3202, 0.5311, 0.3257], ["H", "2i", 0.3425, 0.5812, 0.8243], ["H", "2i", 0.3156, 0.8718, 0.6391], ["H", "2i", 0.4147, -0.0031, 0.8572], ["H", "2i", 0.3516, 0.6862, 0.5837], ["H", "2i", 0.4819, 0.1902, 0.7494], ["H", "2i", 0.4536, 0.1629, 0.4755], ["C", "2i", 0.0409, 0.6992, 0.8886], ["C", "2i", 0.0616, 0.194, 0.6721], ["C", "2i", 0.1591, 0.3009, 0.2359], ["C", "2i", 0.2016, 0.4297, 0.353], ["C", "2i", 0.196, 0.5704, 0.8971], ["C", "2i", 0.2935, 0.1812, 0.7904], ["C", "2i", 0.3246, 0.1906, 0.2509], ["C", "2i", 0.4582, 0.7994, 0.6169], ["O", "2i", 0.105, 0.7983, 0.9961], ["O", "2i", 0.2466, 0.0392, 0.8455], ["O", "2i", 0.3078, 0.0764, 0.1596]], "relaxed_in": "r²SCAN+rVV10", "starting_structure": "a measured one from the Crystallography Open Database"}, "ground_state": {"method": "r²SCAN+rVV10", "program": "dft", "energy_above_hull_meV_per_atom": 115, "magnetic_order": "ferromagnetic", "kind_of_order_is_decided_in_this_method": false}, "notes_on_the_results": {"notes": ["Electrons, whose edge lies at the zone-boundary point k = (0, 0.5, 0): 10.4 mₑ at 21° from [1−10], 19.2 at 30° from [11−1] and 52 at 20° from [111], with a harmonic mean of 17.9. Their density-of-states mass, that of one band with both spins which would hold as many carriers as all their valleys do, is 8.04 mₑ. At the edge's own wavevector, the next band of its spin lies 0.18 eV higher. Among the states within 0.1 eV of the edge, that vertical distance falls to about 0.02 eV. The other spin's edge lies about 0.02 eV higher.", "Holes, whose edge lies at the zone-boundary point k = (0.5, −0.5, 0): 33.5 mₑ at 18° from b, 66 at 20° from the normal to the bc plane and 150 at 8° from c, with a harmonic mean of 58. Their density-of-states mass, that of one band with both spins which would hold as many carriers as all their valleys do, is 12.4 mₑ. At the edge's own wavevector, the next band of its spin lies 0.49 eV lower. Among the states within 0.1 eV of the edge, that vertical distance falls to about 0.48 eV. The other spin's edge lies about 0.16 eV lower.", "HSE06 puts the valence top in the other spin, so the holes' masses may differ from these.", "The remaining notes are on the crystal's structure and ground state.", "Its volume ends 6% smaller than in the measured structure from which it began. The calculation leaves out thermal and zero-point expansion.", "The magnetic order is undecided, since the lowest states are too close to rank with confidence."], "on_the_method": {"known_error": "We have no test on magnets or on crystals of molecules or on bands as narrow as its electrons' and holes', whose masses depend strongly on the functional, and whose real carriers often hop as small polarons."}}, "run_times": {"this_property": ["r²SCAN+rVV10 single point with band energies, 5 runs (53 atoms, 96 k-points, spin-polarised): from 25 s (bands at 1 k-point) to 3.7 min (bands at 320 k-points) on 16 vCPUs, summing to 7.0 min.", "BoltzTraP2, band interpolation and Boltzmann transport (53 atoms, 8 bands, 187 irreducible k-points): 4 s on 4 vCPUs (AMD EPYC).", "Together these used 1.9 vCPU-hours."]}}